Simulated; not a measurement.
{"formula": "CaLaZn", "space_group": "I4mm", "property": "magnetic ground state among collinear orders", "method": {"name": "r²SCAN", "program": "dft", "known_error": "On metals with no moment on V to Ni or in an f shell in our tests, it told rightly whether a magnet has a net moment or is an antiferromagnet in 4 of 7, gave moments to 7 of 18 that have no magnetic order, and made weak magnets' moments several times too large. Its competing phases and elements may have used any of our builds. Put on one zero, their energies agreed within 0.13 meV per atom in nine of ten, but about one magnetic run in fifty ended in another state."}, "notes": ["The moments are spins alone, and a site's is that within a sphere whose radius is about 0.4 of its atom's shortest bond."], "caution": "Some of these results are doubtful; see the notes after them.", "values": {"magnetic_order": "antiferromagnetic", "kind_of_order_is_decided_in_this_method": true, "net_moment_μB_per_formula_unit": 0.0, "site_moments_μB": {"Ca": [0.01, -0.01], "La": [0.13, -0.13], "Zn": [0.03, -0.03]}, "list_of_orders": [{"order": "the ground state's order (spins opposed in all of the La–La pairs at 7.31 Å and none at 7.35 Å)", "energy_meV_per_magnetic_atom": -3.9}, {"order": "parallel spins", "energy_meV_per_magnetic_atom": 0}]}, "structure": {"cell": {"a": 3.674, "c": 13.673}, "sites": [["Ca", "2a", 0, 0, 0], ["La", "2a", 0, 0, 0.2667], ["Zn", "2a", 0, 0, 0.6326]], "relaxed_in": "r²SCAN", "starting_structure": "a calculated one from the Alexandria database"}, "ground_state": {"method": "r²SCAN", "program": "dft", "energy_above_hull_meV_per_atom": 36}, "notes_on_the_results": {"notes": ["By their coarse meshes of k-points, the list's energies can be several meV off.", "Spins are parallel out to 5.20 Å, and opposed in all of the La–La pairs at 7.31 Å and in none at 7.35 Å. Each spin is spread over several atoms or lies between them. The spin density's absolute value adds up to 0.39 μB per formula unit, and the moments within atomic spheres, without their signs, to 0.16. The state that counts as parallel spins has a net moment of 0.14 μB per formula unit, though part of that state's own spin density is opposed, so that its absolute value adds up to 0.22. DFT often gives a metal weak moments that the real one lacks, so this one's may not be real.", "This is the lowest state found from six collinear starts. The list's distances and energies, per La, are from rougher runs with fewer k-points, on the structure relaxed from parallel spins. With the full k-points, and relaxed only where that promised a gain, this state lies 2.6 meV per La below parallel spins. Relaxing this order promised next to no gain, so its structure is the one to which the parallel start relaxed. The list leaves out the starts that lost their opposed spins, or that were compared only on other k-points."]}}